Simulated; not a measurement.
{"formula": "Gd3NbO7", "space_group": "Cmcm", "property": "vacancy", "of": {"defect": "O vacancy", "site": ["O", "16h", 0.1952, 0.3765, 0.5315], "charge": 0}, "method": {"name": "r²SCAN supercell, relaxed in a fixed cell", "program": "dft", "known_error": "In 25 pure metals the vacancy's energy was 0.3 eV from the measured one on average and up to 1.1 eV off, and O's in twelve oxides 0.8 eV and up to 1.9; no alloy or metallic compound was checked, and of magnetic compounds only two oxides, whose O vacancies were 0.3 and 0.9 eV too high."}, "notes": ["It is in an antiferromagnetic supercell of 66 atoms that repeats every 10.0 Å.", "In the compound the chemical potential of O is at most its element's, and wherever it is lower, the vacancy costs less by as much.", "Only the neutral defect was calculated, though in a crystal with a gap a charged one may cost less.", "An element's sites are numbered in the order in which the structure lists them.", "The remaining notes are on the crystal's structure and ground state.", "In a wide-gap oxide of Ti, V, Nb, Ta, Mo or W, the gap in r²SCAN is typically 0 to 15% below the measured edge of absorption, by our tests.", "r²SCAN can choose the wrong magnetic order, or give one to a crystal that really has none."], "caution": "The crystal's structure or ground state is in some doubt; see the notes after the results.", "values": {"formation_energy_with_its_atom_put_in_its_element_eV": 5.61, "the_same_with_no_atom_moved_eV": 6.59, "element_as": "O₂ molecules", "change_of_net_moment_muB": 0.0}, "structure": {"cell": {"a": 7.479, "b": 10.616, "c": 7.562}, "sites": [["Gd", "4a", 0, 0, 0], ["Gd", "8g", 0.2325, 0.2678, 0.25], ["Nb", "4b", 0, 0.5, 0], ["O", "4c", 0, 0.1365, 0.25], ["O", "4c", 0, 0.436, 0.25], ["O", "4c", 0, 0.871, 0.25], ["O", "16h", 0.1952, 0.3765, 0.5315]], "relaxed_in": "r²SCAN", "starting_structure": "a calculated one from the Materials Project"}, "ground_state": {"method": "r²SCAN", "program": "dft", "energy_above_hull_meV_per_atom": 0, "magnetic_order": "antiferromagnetic", "kind_of_order_is_decided_in_this_method": false}, "notes_on_the_results": {"notes": ["Of the sites that DFT relaxed, the cheapest is O4.", "Relaxing moves the nearest atoms: 1 Nb by 0.26 Å outwards; 1 Gd by 0.21 Å outwards. The distances that shorten by 0.4 Å or more, to under 3.6 Å, are 1 Nb–Nb from 3.78 to 3.22 Å and 1 Gd–O from 4.13 to 3.46 Å.", "The crystal's gap in r²SCAN is 3.22 eV, and the vacancy leaves 2.0 electrons in it, about 2.2 eV above the valence band.", "The vacancy is set against the supercell relaxed without it, which lies 0.14 eV under the undistorted crystal. A learned potential (PET-OMat) gave DFT its first guesses. It finds the crystal itself ready to distort, as DFT does, so it didn't look for other minima, and one may be lower. DFT also started from the undistorted crystal, and that gave the form that counts. Also relaxed: another O4 from the undistorted crystal, at the same energy (its largest move is O's 0.54 Å, its shortest new contact is Nb–Nb at 3.22 Å and its highest filled level lies about 2.2 eV above the valence band); O4 from its first guess, 0.10 eV higher (its largest move is O's 1.62 Å, its shortest new contact is Gd–O at 2.53 Å and its highest filled level lies about 2.8 eV above the valence band); another O4 from its first guess, 0.11 eV higher (its largest move is O's 1.62 Å, its shortest new contact is Gd–O at 2.53 Å and its highest filled level lies about 2.9 eV above the valence band); O1 from the undistorted crystal, 0.46 eV higher; O1 from its first guess, 0.50 eV higher. Further sites were relaxed only with that potential, which puts O3 higher, though it can misrank them, but can't rule out O2.", "The remaining notes are on the crystal's structure and ground state.", "The magnetic order is undecided, since the lowest states are too close to rank with confidence.", "The gap depends on the order: in r²SCAN and on the same k-points, another state, with a net moment of 7.0 μB per formula unit, has a gap that is 0.19 eV narrower."]}, "run_times": {"this_property": ["The learned potential PET-OMat, relaxations of a supercell with a vacancy (65 atoms, 5 defect positions): 60 s on 16 vCPUs (AMD EPYC).", "r²SCAN relaxation in a fixed cell, 7 runs (9 k-points, spin-polarised): from 95 s (66 atoms, 7 steps) to 6.8 min (65 atoms, 22 steps) on 16 vCPUs (AMD EPYC), summing to 33 min.", "r²SCAN single point, 10 runs (spin-polarised): from 31 s (22 atoms, 72 k-points) to 2.4 min (65 atoms, 24 k-points) on 16 vCPUs (AMD EPYC), summing to 15 min.", "r²SCAN single point (22 atoms, 3×3×3 k-mesh, spin-polarised): 27 s on 4 vCPUs (AMD EPYC).", "Together these used 13 vCPU-hours.", "Its runs, timed or not, include those on the perfect crystal, but not any shared ones behind its element's energy."]}}